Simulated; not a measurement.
{"material": "bilayer Sb₂TeSe₂", "family": "van der Waals bilayers", "design": {"layer": "Sb2TeSe2"}, "joint": "bilayer Sb₂TeSe₂", "method": "Two layers in vacuum, at 0 K, with their atoms and lattice relaxed in r²SCAN+rVV10 (PAW, 500 eV, and 700 eV for the lattice). They are also pressed up to 1.2 Å closer and relaxed again, and the lower minimum is kept. Stiffnesses are those between the layers' centres of mass, with each plane of atoms free to move as a whole, and that for shear is the mean of two directions. The parted layers keep the joint's lattice. Where a crystal has two unlike gaps that alternate, only one is calculated. Band gaps are found on a k-mesh, where any spin–orbit shift is r²SCAN's, and any shift to HSE06 is interpolated from a mesh that may be coarser. Energies and forces have no spin–orbit coupling or dipole correction. No other stacking, magnetic order or charge-density wave is sought.", "check_against_measurements": {"summary": "Against the shear modes of few-layer graphene, hBN and 18 stacks of chalcogenides, measured by Raman scattering or pump and probe, the mean shear stiffness was 38% off in a change between two of them, and it met the check's bar only without Bi₂Te₃ (Zhao et al., 2014), which had been set aside beforehand. It was too low in every case, and by 26 to 62% in the tellurides, among them MnBi₂Te₄ (Bartram et al., 2022), the only magnet or ternary, and one crystal's softer direction was threefold off (Froehlicher et al., 2017). Against breathing modes the normal stiffness was too low in 17 of 20 crystals, and most of its error is from Bi₂Te₃ and MnBi₂Te₄, whose measurements others contradict. The gap was 0.15 Å wider on average than 26 bulk crystals' (Crystallography Open Database), or 0.08 Å without the four whose outermost atoms are pnictogens. The work of separation missed its bar, and at 0.19 J/m² off in a change did no better than predicting none.", "properties": {"shear stiffness": {"bar": "met", "least_change_taken_as_resolved": "40%"}, "normal stiffness": {"bar": "missed, with an error in a change of 76% on all 20 crystals, against a bar of 28%, and 104% for predicting no change", "least_change_taken_as_resolved": "80%"}, "gap between the layers": {"bar": "missed, with an error in a change of 0.33 Å, against a bar of 0.15, and 0.64 for predicting no change", "least_change_taken_as_resolved": "0.35 Å"}}, "failed": {"work of separation": "an error in a change of 0.19 J/m², against a bar of 0.10 and 0.19 for predicting no change"}}, "start": "The layers began as they lie in a library's structure of the crystal, which a learned potential had relaxed. Their gap began at 3.25 Å. Once relaxed, they were pressed 1.2 Å closer and relaxed again, which led to the same energy, within 0.002 J/m².", "spins": "The calculation has no spin polarisation.", "k_mesh": [15, 15], "values": {"normal_stiffness_GPa_per_nm": 39.5, "breathing_mode_per_cm": 19.2, "breathing_mode_share_of_rigid_motion": 0.99, "shear_stiffness_GPa_per_nm": 16.1, "shear_modes_per_cm": [12.2, 12.2], "gap_between_outermost_nuclei_angstrom": 2.976, "nearest_atoms": "Te–Se", "nearest_distance_angstrom": 3.81, "work_of_separation_J_per_m2": 0.315, "rigid_pull_angstrom_and_J_per_m2": [[-0.357, 0.0367], [-0.177, 0.0078], [0.003, 0.0], [0.183, 0.0064], [0.363, 0.0218], [0.543, 0.0424], [0.723, 0.0656], [0.903, 0.0893], [1.083, 0.1123]], "one_layer_as_it_lies_in_the_joint": {"method": "HSE06 plus r²SCAN's spin–orbit shift", "band_gap_eV": 0.93}, "bilayer": {"method": "HSE06 plus r²SCAN's spin–orbit shift", "band_gap_eV": 0.46}}, "structure_before_relaxing": {"lattice_angstrom": [[4.1781, 0.0, 0.0], [-2.089, 3.6183, 0.0], [0.0, 0.0, 32.4]], "symbols": ["Sb", "Se", "Se", "Sb", "Te", "Sb", "Se", "Se", "Sb", "Te"], "positions_angstrom": [[0.0, 0.0, 9.169], [2.089, 1.206, 7.662], [0.0, 2.412, 10.99], [2.089, 1.206, 12.825], [0.0, 0.0, 14.575], [2.089, 1.206, 19.332], [0.0, 2.412, 17.825], [0.0, 0.0, 21.153], [0.0, 2.412, 22.988], [2.089, 1.206, 24.738]], "layer": [0, 0, 0, 0, 0, 1, 1, 1, 1, 1]}, "structure": {"lattice_angstrom": [[4.1082, 0.0, 0.0], [-2.0541, 3.5578, 0.0], [0.0, 0.0, 32.4]], "symbols": ["Sb", "Se", "Se", "Sb", "Te", "Sb", "Se", "Se", "Sb", "Te"], "positions_angstrom": [[0.0, 0.0, 9.252], [2.054, 1.186, 7.765], [0.0, 2.372, 11.098], [2.054, 1.186, 12.932], [0.0, 0.0, 14.709], [2.054, 1.186, 19.184], [0.0, 2.372, 17.684], [0.0, 0.0, 21.026], [0.0, 2.372, 22.86], [2.054, 1.186, 24.632]], "layer": [0, 0, 0, 0, 0, 1, 1, 1, 1, 1]}, "run_times": ["r²SCAN+rVV10 relaxation of the lattice in the DFT code, 2 runs (10 atoms): 78 to 230 s each on 16 vCPUs (AMD EPYC, Intel Xeon).", "r²SCAN+rVV10 relaxation (10 atoms): 16 s on 16 vCPUs (Intel Xeon).", "r²SCAN+rVV10 relaxation, 2 runs (5 atoms): 162 to 164 s each on 4 vCPUs (Intel Xeon).", "r²SCAN+rVV10 single points, 6 runs (10 atoms): 63 to 762 s each on 16 vCPUs (AMD EPYC, Intel Xeon).", "r²SCAN+rVV10 band edges, 4 runs (5 to 10 atoms): 8 to 16 s each on 16 vCPUs (AMD EPYC, Intel Xeon).", "r²SCAN spin–orbit band edges, 2 runs (5 to 10 atoms): 24 to 156 s each on 16 vCPUs (AMD EPYC).", "HSE06 band edges, 2 runs (5 to 10 atoms): 15 to 109 s each on 16 vCPUs (AMD EPYC, Intel Xeon)."]}